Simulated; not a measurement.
{"formula": "La2CuGa", "space_group": "Pmmn", "property": "Bader charges", "method": {"name": "r²SCAN, with Bader's analysis of the density", "program": "our DFT code", "known_error": "In our tests on over 100 crystals, our DFT code's and VASP's mean charges of an element differed by 0.01 e in the median, and by about 0.3 e at most, in perchlorates, where our DFT code's match a calculation with all the electrons."}, "notes": ["A Bader charge is not an oxidation state: in a salt it's usually smaller, and in an alloy it also counts how the atoms share the space.", "Our own script averages the atoms' charges, and gives any maximum of the density on a bond between two like atoms of a non-metal or metalloid to those atoms.", "Electrons between the atoms, as in an electride, count as an atom's unless the density has a maximum there."], "caution": "The crystal's structure or ground state is in some doubt; see the notes after the results.", "values": {"mean_charges_e": {"La": 1.12, "Cu": -0.97, "Ga": -1.27}, "mean_basin_volumes_Å3": {"La": 24.6, "Cu": 23.0, "Ga": 27.3}}, "structure": {"origin_choice": 2, "cell": {"a": 4.725, "b": 7.572, "c": 5.557}, "sites": [["La", "4e", 0.25, 0.5179, 0.2092], ["Cu", "2a", 0.25, 0.25, 0.6093], ["Ga", "2b", 0.25, 0.75, 0.6819]], "relaxed_in": "r²SCAN", "starting_structure": "a calculated one from the Alexandria database"}, "ground_state": {"method": "r²SCAN", "program": "our DFT code", "energy_above_hull_meV_per_atom": 42, "magnetic_order": "none"}, "notes_on_the_results": {"notes": ["The remaining notes are on the crystal's structure and ground state.", "Learned potentials relaxed some other structures of this formula and put them higher, and DFT didn't calculate them, so one may still be lower."]}, "run_times": {"this_property": ["Our DFT code, r²SCAN single point with Bader charges (8 atoms, 448 k-points): 35 s on 4 vCPUs (AMD EPYC)."]}}